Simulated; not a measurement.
{"formula": "SrCaCuAs2", "space_group": "Cmc2_1", "property": "band gap", "method": {"name": "HSE06, without phonons or spin–orbit coupling", "program": "dft", "known_error": "In our tests HSE06 closed several narrow gaps, of up to 0.3 eV, and an optical one of 0.75 eV. A zero can also be false where the real crystal has a lower symmetry."}, "structure": {"cell": {"a": 4.261, "b": 16.158, "c": 7.073}, "sites": [["Sr", "4a", 0, 0.2088, 0], ["Ca", "4a", 0, 0.0228, 0.3057], ["Cu", "4a", 0, 0.4107, 0.1598], ["As", "4a", 0, 0.1554, 0.5791], ["As", "4a", 0, 0.4396, 0.5179]], "relaxed_in": "r²SCAN", "starting_structure": "a calculated one from the Open Quantum Materials Database"}, "values": {"band_gap_eV": 0.0}, "ground_state": {"method": "r²SCAN", "program": "dft", "energy_above_hull_meV_per_atom": 92, "band_gap_eV": 0.0, "magnetic_order": "none"}, "run_times": {"this_property": ["HSE06 single point with band energies (10 atoms, 80 k-points, bands at 4 k-points): 47 s on 16 vCPUs (Intel Xeon)."]}}